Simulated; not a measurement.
{"formula": "BaMgCr2O8", "space_group": "P-3m1", "property": "spin–orbit splittings at the band edges", "method": {"name": "r²SCAN with spin–orbit coupling", "program": "dft", "known_error": "In our tests on 11 semiconductors with no atom heavier than tellurium, r²SCAN's split-off energies were typically 5% under the measured ones (in Carrier and Wei, arXiv:cond-mat/0403409), while its gaps are usually too narrow, and its spin splittings have had only one test against measurement (Sakano et al., arXiv:1205.3005)."}, "notes": ["The bands, and so the gap, were made self-consistent with spin–orbit coupling, with no atom moved.", "The crystal has an inversion, which with time reversal keeps every level twofold, so no band's spins are split.", "The remaining notes are on the crystal's structure and ground state.", "In a chromate or an alkali metal's vanadate, the gap in r²SCAN can be too wide, as four were by 15 to 23% in our tests."], "structure": {"cell": {"a": 5.441, "c": 7.231}, "sites": [["Ba", "1a", 0, 0, 0], ["Mg", "1b", 0, 0, 0.5], ["Cr", "2d", "1/3", "2/3", 0.2488], ["O", "2d", "1/3", "2/3", 0.0237], ["O", "6i", 0.1681, 0.8319, 0.3195]], "relaxed_in": "r²SCAN", "starting_structure": "a calculated one from the Alexandria database"}, "values": {"r²SCAN_gap_without_the_coupling_eV": 2.87, "r²SCAN_gap_with_the_coupling_eV": 2.87, "valence_top_at": "Γ", "conduction_bottom_at": "Γ", "valence_spin_splitting_meV": 0, "valence_spin_splitting_coefficient_α_eV_Å": 0, "conduction_spin_splitting_meV": 0, "conduction_spin_splitting_coefficient_α_eV_Å": 0}, "ground_state": {"method": "r²SCAN", "program": "dft", "energy_above_hull_meV_per_atom": 5, "magnetic_order": "none"}, "notes_on_the_results": {"notes": ["Without the coupling, neither edge is a threefold level that lies clear of the other bands, so no split-off energy is given."]}, "run_times": {"this_property": ["r²SCAN+SOC single point with band energies (12 atoms, 72 k-points, with a search for the band edges over many further k-points): 10 s on 16 vCPUs (AMD EPYC)."]}}